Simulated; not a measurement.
{"formula": "La2InSbO7", "space_group": "Imma", "property": "band gap under pressure", "method": {"name": "r²SCAN, from cells of slightly less and more volume with the shape and atoms relaxed, at 0 K", "program": "dft", "known_error": "In our tests of r²SCAN on nine mostly stiff crystals without moments, the gap's dE/d ln V was on average 1.0 eV from the measured one and its dE/dP 7 meV per GPa, though a soft crystal's error per GPa can be many times that."}, "notes": ["The slopes leave out spin–orbit coupling, which can change them.", "The remaining notes are on the crystal's structure and ground state.", "The gap in r²SCAN is typically 20 to 30% too narrow, by our tests."], "values": {"gap_slope_with_pressure_meV_per_GPa": 41.8, "gap_slope_with_log_volume_eV": -6.86, "least_direct_gap_slope_with_log_volume_eV": -6.86, "hydrostatic_bulk_modulus_GPa": 164}, "structure": {"cell": {"a": 7.546, "b": 7.673, "c": 10.758}, "sites": [["La", "4a", 0, 0, 0], ["La", "4c", 0.25, 0.25, 0.25], ["In", "4d", 0.25, 0.25, 0.75], ["Sb", "4b", 0, 0, 0.5], ["O", "4e", 0, 0.25, 0.1271], ["O", "4e", 0, 0.25, 0.4366], ["O", "4e", 0, 0.25, 0.8459], ["O", "16j", 0.1932, 0.0311, 0.6232]], "relaxed_in": "r²SCAN", "starting_structure": "a guess, made by putting other elements into another crystal's structure, and relaxing or resizing it with learned potentials"}, "ground_state": {"method": "r²SCAN", "program": "dft", "energy_above_hull_meV_per_atom": 0, "band_gap_eV": 2.94, "band_gap_with_spin_orbit_eV": 2.94, "magnetic_order": "none"}, "notes_on_the_results": {"notes": ["With 2% less and more volume (steps of 0.02 in ln V), and the shape and atoms relaxed, the pressure changes by +3.43 and −3.13 GPa, which is a bulk modulus of 164 GPa. Each 1% of volume changes a by 0.36%, b by 0.30% and c by 0.34%.", "The r²SCAN gap changes by +137 meV when squeezed and by −137 meV when stretched, so dE/d ln V is −6.86 eV and dE/dP is 41.8 meV per GPa.", "The gap stays direct, so the least direct gap has nearly the same slope."]}, "run_times": {"this_property": ["r²SCAN relaxation in a fixed cell, 6 runs (22 atoms, 5×5×5 k-mesh): from 9 s (1 step) to 21 s (4 steps) on 16 vCPUs (AMD EPYC), summing to 92 s.", "r²SCAN single point with band energies, 3 runs (22 atoms, 3×3×3 k-mesh, bands at 18 k-points): 16 to 18 s each on 4 vCPUs (AMD EPYC), summing to 51 s.", "Together these used 28 vCPU-minutes."]}}